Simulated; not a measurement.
{"material": "amorphous Sb₃₄Ge₁₂Se₅₄", "family": "infrared chalcogenide glasses", "design": {"base": "Se", "second": "Sb", "second_percent": 34, "third": "Ge", "third_percent": 12, "fourth": null, "fourth_percent": 0}, "nominal_atomic_percent": {"Ge": 12.0, "Sb": 34.0, "Se": 54.0}, "method": "One cell of this glass, which learned potentials quenched from the melt and DFT then relaxed. One cell's values scatter about the glass's. The melts were cooled under a load, which was chosen to bring six trial glasses near their measured densities. So fast a quench leaves more disorder than a real glass has, and the composition may really crystallise or unmix. VASP then calculated the cells in r²SCAN+rVV10 at one k-point, without spin. A learned potential proposes how the ions follow a strain or a field, and directions in which it slides are pinned. That can leave one cell's modulus a fifth too high. The moduli are Voigt's averages, an upper bound. Neighbours are counted within 0.4 Å of the sum of their covalent radii but not across four-membered rings, and their means are over the atoms. The mean bond length averages each kind of bond's median. The formation energy is from the elements' crystals and molecules, with no correction. The electrons' responses are plain r²SCAN's. The spectrum is of independent electrons on a finer mesh, with the empty bands raised by HSE06's shift. Tauc's line is fitted where α is 100,000 to 400,000 per cm. The index is at 1550 nm, from that spectrum alone. The index leaves out the defects' absorption, below the Tauc gap or under 0.25 eV in r²SCAN. A nearly gapless cell's index can be a fifth from the others'.", "check_against_measurements": {"summary": "Against measurements on chalcogenide films and glasses, this method's mean error, and its root-mean-square error in a change, were: density 3% low and 4% (32 cases, and 1 with no value); Young's modulus 14% low and 20% (32 cases); index 7% high and 11% (18 cases); dielectric constant κ 4% high and 24% (8 cases, and 2 with no value); Tauc gap 22% low and 29% (27 cases). Over amorphous materials of all sorts, they were 1% high and 2% for 50 bond lengths, and 1% high and 13% for 53 coordination numbers. Between like materials the Tauc gap did no better than predicting no change. There were too few cases to judge dielectric constant κ. No formation energy or thermal conductivity was compared.", "properties": {"density": {"bar": "met", "least_change_taken_as_resolved": "10%"}, "Young's modulus": {"bar": "missed, with an error in a change of 20%, against a bar of 13% and 44% for predicting no change", "least_change_taken_as_resolved": "22%"}, "refractive index": {"bar": "missed, with an error in a change of 11%, against a bar of 3.5% and 22% for predicting no change", "least_change_taken_as_resolved": "13%"}, "mean bond length": {"bar": "missed, with an error in a change of 2.7% among films, against a bar of 2% and 22% for predicting no change", "least_change_taken_as_resolved": "4%"}, "mean coordination number": {"bar": "missed, with an error in a change of 13% (15% among films), against a bar of 10% and 69% for predicting no change", "least_change_taken_as_resolved": "17%"}}, "failed": {"Tauc gap, between like materials": "an error in a change of 29%, against a bar of 9% and 24% for predicting no change"}}, "atoms_in_the_cell": {"Ge": 12, "Sb": 34, "Se": 54}, "density_g_per_cm3": 4.978, "youngs_modulus_gpa": 18.512, "mean_coordination": 2.72, "mean_bond_length_angstrom": 2.602, "formation_energy_ev_per_atom": -0.142, "bulk_modulus_gpa": 16.072, "shear_modulus_gpa": 7.076, "failures": [], "structure_from_the_learned_potential": {"cubic_cell_side_angstrom": 14.463, "positions_angstrom": {"Ge": [[1.956, 12.365, 6.432], [7.697, 6.18, 13.157], [11.85, 3.271, 10.391], [7.249, 13.171, 10.581], [10.927, 1.937, 3.911], [13.194, 12.37, 6.077], [9.355, 6.743, 1.132], [11.074, 8.647, 3.736], [12.142, 5.092, 2.974], [4.749, 6.164, 7.299], [14.17, 3.598, 2.723], [13.957, 9.464, 1.561]], "Sb": [[2.477, 11.942, 14.257], [5.965, 10.701, 0.192], [7.858, 8.095, 8.245], [7.773, 1.913, 9.185], [0.325, 10.207, 5.915], [0.429, 8.01, 11.749], [0.694, 5.96, 13.843], [14.205, 13.297, 2.876], [12.063, 9.319, 8.703], [4.957, 1.345, 1.312], [8.755, 10.829, 8.486], [12.988, 12.879, 0.253], [6.4, 6.259, 5.194], [8.922, 14.114, 5.933], [5.582, 4.219, 11.045], [6.194, 13.011, 3.075], [1.235, 5.862, 5.519], [3.145, 1.889, 12.548], [9.712, 3.02, 13.929], [4.679, 3.702, 14.109], [4.506, 6.93, 3.116], [0.944, 2.03, 0.029], [4.467, 9.751, 6.312], [4.726, 3.38, 5.01], [12.198, 3.638, 6.934], [2.628, 1.361, 5.344], [9.188, 13.751, 14.151], [11.327, 6.528, 8.739], [4.836, 13.844, 7.864], [0.556, 5.754, 9.846], [10.781, 9.984, 6.038], [13.665, 12.809, 9.636], [10.406, 10.208, 10.87], [3.041, 9.332, 11.63]], "Se": [[10.161, 4.171, 4.034], [0.346, 14.2, 13.353], [2.955, 8.342, 4.713], [2.089, 11.756, 11.686], [14.137, 10.61, 13.965], [3.224, 5.863, 14.397], [6.743, 8.899, 5.462], [4.931, 12.878, 13.768], [14.244, 6.888, 7.611], [7.301, 12.173, 5.275], [9.377, 7.298, 10.279], [8.93, 7.703, 3.203], [9.134, 14.208, 9.588], [3.129, 4.723, 3.386], [13.538, 2.474, 8.922], [0.049, 3.441, 5.264], [3.384, 9.387, 14.226], [7.281, 1.609, 6.642], [9.796, 7.529, 6.562], [12.62, 1.673, 2.265], [11.72, 12.712, 7.893], [9.157, 0.451, 3.442], [12.65, 6.978, 4.363], [2.419, 1.019, 1.962], [11.663, 1.276, 6.064], [0.573, 7.361, 1.621], [7.493, 5.208, 0.881], [11.474, 5.786, 0.749], [3.291, 1.435, 7.893], [8.116, 12.067, 12.509], [2.793, 4.767, 7.284], [9.033, 4.575, 11.996], [2.973, 12.101, 8.566], [2.997, 3.852, 10.816], [4.879, 10.834, 2.576], [4.199, 8.229, 8.4], [7.681, 1.299, 13.553], [5.841, 6.72, 11.83], [8.889, 8.145, 13.73], [8.167, 12.072, 1.504], [11.963, 12.681, 4.094], [11.912, 12.346, 11.434], [3.667, 13.392, 4.981], [10.017, 3.558, 8.832], [0.008, 10.323, 8.93], [0.774, 10.8, 3.14], [12.617, 5.491, 11.096], [11.531, 1.906, 12.309], [5.451, 0.248, 10.401], [6.402, 11.2, 9.604], [6.242, 4.782, 8.556], [0.307, 14.109, 6.572], [11.611, 9.682, 1.668], [6.308, 2.49, 3.194]]}}, "structure_relaxed_by_dft": {"cubic_cell_side_angstrom": 14.572, "positions_angstrom": {"Ge": [[2.124, 12.288, 6.454], [7.895, 6.201, 13.335], [11.958, 3.294, 10.462], [7.408, 13.29, 10.577], [11.003, 1.925, 3.931], [13.454, 12.778, 6.159], [9.532, 6.827, 1.238], [11.181, 8.6, 4.034], [12.201, 5.076, 3.053], [4.803, 6.114, 7.347], [14.237, 3.617, 2.79], [14.064, 9.601, 1.723]], "Sb": [[2.417, 12.11, 14.226], [5.963, 11.011, 0.21], [7.793, 8.055, 8.338], [7.691, 1.945, 9.224], [14.397, 10.296, 5.962], [0.14, 8.089, 12.066], [0.665, 6.102, 14.131], [14.469, 13.49, 2.871], [12.051, 9.157, 8.616], [5.058, 0.99, 1.095], [8.87, 10.793, 8.377], [13.077, 13.02, 0.334], [6.334, 6.163, 5.15], [8.998, 14.17, 6.025], [5.653, 4.153, 11.462], [6.15, 13.439, 3.227], [1.222, 5.961, 5.678], [3.165, 1.925, 12.627], [9.915, 3.001, 14.024], [4.495, 3.751, 14.352], [4.456, 6.993, 3.067], [0.944, 1.995, 14.526], [4.5, 9.752, 6.269], [4.737, 3.425, 4.707], [12.355, 3.711, 6.935], [2.704, 1.437, 5.407], [9.263, 13.836, 14.218], [11.105, 6.338, 8.695], [5.026, 13.926, 7.748], [0.455, 5.822, 10.166], [11.282, 10.358, 6.035], [13.761, 12.767, 9.75], [10.444, 10.168, 10.788], [2.889, 9.123, 12.005]], "Se": [[10.172, 4.145, 3.971], [0.189, 14.312, 13.374], [2.94, 8.451, 4.621], [2.031, 11.612, 11.704], [14.143, 10.723, 14.199], [3.193, 6.183, 13.828], [6.783, 8.8, 5.51], [4.865, 13.047, 13.607], [14.443, 6.932, 7.85], [7.426, 12.246, 5.405], [9.371, 7.25, 10.373], [9.023, 7.845, 3.288], [9.256, 14.45, 9.678], [2.992, 4.826, 3.24], [13.686, 2.604, 8.959], [0.058, 3.507, 5.357], [3.222, 9.576, 14.55], [7.357, 1.603, 6.665], [9.571, 7.081, 6.707], [12.7, 1.722, 2.259], [11.89, 12.966, 7.937], [9.225, 0.433, 3.51], [12.631, 6.832, 4.629], [2.505, 0.912, 1.81], [11.847, 1.342, 6.066], [0.572, 7.508, 1.839], [7.74, 5.223, 0.957], [11.675, 5.92, 0.855], [3.524, 1.481, 7.895], [8.207, 12.159, 12.523], [2.861, 4.709, 7.237], [9.158, 4.563, 12.122], [3.252, 12.194, 8.588], [3.18, 3.77, 10.761], [4.83, 11.288, 2.565], [4.124, 8.218, 8.327], [7.832, 1.329, 13.704], [6.006, 6.737, 12.074], [9.101, 8.174, 13.892], [8.025, 12.373, 1.467], [12.219, 13.098, 4.157], [11.945, 12.276, 11.468], [3.829, 13.669, 5.016], [10.139, 3.553, 8.902], [14.424, 10.289, 8.894], [0.759, 10.991, 3.266], [12.637, 5.47, 11.29], [11.654, 1.85, 12.313], [5.616, 0.296, 10.391], [6.57, 11.349, 9.533], [6.284, 4.93, 8.731], [0.608, 14.214, 6.853], [11.728, 9.744, 1.99], [6.288, 2.548, 2.915]]}}, "run_times": ["melt and quench on a learned NEP in LAMMPS, and an anneal on PET-MAD-S 1.6, 6 runs (100 atoms): 681 to 696 s each on 4 vCPUs (Intel Xeon).", "r²SCAN+rVV10 relaxation in VASP, 6 runs (100 atoms): 671 to 1,450 s each on 16 vCPUs (AMD EPYC, Intel Xeon).", "r²SCAN response to a field in VASP, 4 runs (100 atoms): 2,290 to 5,908 s each on 16 vCPUs (AMD EPYC, Intel Xeon).", "r²SCAN+rVV10 force constants in VASP, 3 runs (100 atoms): 483 to 541 s each on 16 vCPUs (AMD EPYC, Intel Xeon).", "r²SCAN+rVV10 elastic constants in VASP, 6 runs (100 atoms): 684 to 1,117 s each on 16 vCPUs (AMD EPYC, Intel Xeon).", "HSE06 levels in VASP, 4 runs (100 atoms): 146 to 327 s each on 16 vCPUs (AMD EPYC, Intel Xeon).", "r²SCAN optical spectrum in VASP, 4 runs (100 atoms): 395 to 557 s each on 16 vCPUs (AMD EPYC, Intel Xeon)."]}